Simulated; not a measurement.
{"formula": "Mg2AuGa", "space_group": "Fm-3m", "property": "plasma frequency and Fermi velocity", "method": {"name": "r²SCAN", "program": "The DFT code and BoltzTraP2 26.3.1", "known_error": "In our tests on 28 metals, its plasma frequencies missed the measured ones by 13% in the median and were mostly too high, most of all in the magnets Fe and FeSn, at 1.7 and 2.6 times the measured."}, "notes": ["BoltzTraP2 interpolated the bands from 104 irreducible k-points. The sums over the Fermi surface are at 300 K, without spin–orbit coupling. The plasma frequency is Drude's, unscreened. All electrons are taken to have one mean free path λ, which isn't calculated. Correlations that make electrons heavier are left out."], "structure": {"cell": {"a": 6.59}, "sites": [["Mg", "8c", 0.25, 0.25, 0.25], ["Au", "4a", 0, 0, 0], ["Ga", "4b", 0.5, 0.5, 0.5]], "relaxed_in": "r²SCAN", "starting_structure": "a calculated one from the Alexandria database"}, "values": {"plasma_frequency_eV": 9.13, "rms_fermi_velocity_1e5_m_per_s": 13.5, "resistivity_times_mean_free_path_1e-16_ohm_m2": 8.27}, "ground_state": {"method": "r²SCAN", "program": "dft", "energy_above_hull_meV_per_atom": 49, "magnetic_order": "none"}, "notes_on_the_results": {"notes": ["On their own k-mesh, these sums have 0.31 states per eV and atom at the Fermi level.", "The remaining notes are on the crystal's structure and ground state.", "Another structure of this formula, one from Alexandria in space group P2_1/m, lies 43 meV per atom below the crystal."]}, "run_times": {"this_property": ["r²SCAN single point with band energies, 3 runs (4 atoms, 9×9×9 k-mesh): from 7 s (bands at 45 k-points) to 9 s (bands at 320 k-points) on 4 vCPUs (Intel Xeon), summing to 23 s.", "BoltzTraP2, band interpolation and Boltzmann transport, 2 runs (4 atoms, 4 bands): 13 s (45 irreducible k-points) and 14 s (104 irreducible k-points) on 4 vCPUs (AMD EPYC).", "Together these used 3.3 vCPU-minutes."]}}